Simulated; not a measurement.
{"formula": "Na5AcBr8", "space_group": "I-4", "property": "relaxed structure and formation energy", "method": {"name": "r²SCAN+rVV10", "program": "dft", "known_error": "On compounds with a large volume per atom in our tests, it missed measured formation enthalpies by 0.06 eV per atom and volumes by 1.7% on average."}, "notes": ["A learned potential took the relaxation's first steps, and DFT finished it. No distortion of lower symmetry was looked for, except any that an order of spins or orbitals brings, so the crystal may be unstable against one.", "The values with spin–orbit coupling rest on a further run, with no atom moved. All the others leave it out.", "The hull is built from a list of measured and predicted phases of these elements, in the same method. Most of those were relaxed by a learned potential and then loosely by DFT, which in a few left the potential's cell as it was.", "A label such as Na1 counts that element's sites, in the structure's order.", "The formation energy is relative to bcc Na, fcc Ac and solid Br₂.", "Our list of phases has no other structure of this formula, so none was compared.", "Actinium has no stable isotope, so this crystal is radioactive.", "The gap of a halide in r²SCAN+rVV10 is typically 25 to 35% too narrow, by our tests.", "With spin–orbit coupling a gap in r²SCAN+rVV10 is usually too narrow, so it needn't be nearer the real one than the gap without."], "values": {"formation_energy_eV_per_atom": -1.918, "energy_above_hull_meV_per_atom": 51, "cohesive_energy_eV_per_atom": 3.44, "band_gap_eV": 4.82, "gap_is_direct": false, "least_direct_gap_eV": 4.86, "density_g_per_cm3": 4.2, "volume_Å3_per_atom": 27.71, "magnetic_order": "none", "formation_energy_with_spin_orbit_eV_per_atom": -1.914, "band_gap_with_spin_orbit_eV": 4.7, "least_direct_gap_with_spin_orbit_eV": 4.7, "dimensions_of_bonding": 3, "is_polar": false, "nearest_neighbours_Å": {"Na–Br": 2.89, "Ac–Br": 3.05}, "neighbours": {"Na1": "8 Br (4 at 2.95 and 4 at 3.48 Å)", "Na2": "8 Br (4 at 2.89 to 2.97 and 4 at 3.37 to 3.65 Å)", "Ac": "8 Br (4 at 3.05 and 4 at 3.27 Å) [AcBr₈ triangular dodecahedron]", "Br1": "5 Na (3 at 2.89 to 2.95 and 2 at 3.49 to 3.65 Å) and 1 Ac at 3.27 Å", "Br2": "5 Na (2 at 2.90 to 2.97 and 3 at 3.37 to 3.50 Å) and 1 Ac at 3.05 Å"}, "lowest_mixture_of_other_formulas": [{"formula": "NaBr", "space_group": "Fm-3m", "share_of_atoms": 0.714, "formation_energy_eV_per_atom": -1.8, "structure_is_from": "the Materials Project"}, {"formula": "AcBr3", "space_group": "P6_3/m", "share_of_atoms": 0.286, "formation_energy_eV_per_atom": -2.394, "structure_is_from": "the Materials Project"}], "energy_above_that_mixture_meV_per_atom": 51}, "structure": {"cell": {"a": 9.32, "c": 8.933}, "sites": [["Na", "2a", 0, 0, 0], ["Na", "8g", 0.1339, 0.2524, 0.64], ["Ac", "2c", 0, 0.5, 0.25], ["Br", "8g", 0.0459, 0.3088, 0.9472], ["Br", "8g", 0.0603, 0.1875, 0.3315]], "relaxed_in": "r²SCAN+rVV10", "before_relaxation": {"source": "a calculated one from the Alexandria database", "space_group": "I-4", "cell": {"a": 9.574, "c": 9.071}, "sites": [["Na", "2a", 0, 0, 0], ["Na", "8g", 0.1334, 0.2532, 0.6405], ["Ac", "2c", 0, 0.5, 0.25], ["Br", "8g", 0.0404, 0.3084, 0.9484], ["Br", "8g", 0.0534, 0.1939, 0.3332]]}}, "notes_on_the_results": {"notes": ["Through its 8 Br, Na1 shares faces with 8 Na, edges with 4 Ac, and corners with 8 Na. Through its 8 Br, Na2 shares faces with 6 Na and 2 Ac, edges with 4 Na, and corners with 6 Na and 2 Ac. Through its 8 Br, Ac shares faces with 8 Na, edges with 4 Na, and corners with 8 Na.", "No moments survive from a start with parallel spins.", "The band gap is indirect, from the zone-boundary point k = (0.5, 0.5, 0) to Γ. The least direct gap lies at Γ. Here k is in the reciprocal axes of the conventional cell."]}, "run_times": {"relaxation_and_ground_state": ["The learned potential PET-MAD, first guess at the structure, which DFT may not use (14 atoms): 9 s on 4 vCPUs (AMD EPYC).", "r²SCAN+rVV10 single point, 3 runs (14 atoms): from 52 s (96 k-points) to 1.8 min (3×3×3 k-mesh, spin-polarised) on 4 vCPUs (Intel Xeon), summing to 3.6 min.", "r²SCAN+rVV10 relaxation (14 atoms, 3×3×3 k-mesh, 4 steps): 37 s on 16 vCPUs (Intel Xeon).", "r²SCAN+rVV10 single point with band energies (14 atoms, 3×3×3 k-mesh, bands at 44 k-points): 31 s on 16 vCPUs (Intel Xeon).", "r²SCAN+rVV10 single point with band energies (14 atoms, 3×3×3 k-mesh, bands at 8 k-points): 53 s on 4 vCPUs (Intel Xeon).", "r²SCAN+rVV10+SOC single point with band energies, 2 runs (14 atoms, 3×3×3 k-mesh): 71 s (bands at 7 k-points) and 3.9 min (with a search for the band edges over many further k-points) on 16 vCPUs (Intel Xeon).", "Together these used 2.0 vCPU-hours."]}}